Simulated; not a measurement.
{"formula": "BaAu2BiSb", "space_group": "P2_1/m", "property": "orbital make-up of the electronic states", "method": {"name": "r²SCAN+rVV10, with Löwdin's projections of the states", "program": "our DFT code", "known_error": "In our tests on 61 crystals, our DFT code and VASP agreed within 0.05 eV on a centre and 1 point on a share nine times in ten, but another choice of orbitals often changes a share by 10 to 60% of itself, and typically moves a centre by 0.1 eV, or by 0.3 for an early metal's d and 0.7 for a metal's p."}, "notes": ["Our DFT code projects the states on free atoms' orbitals, made orthogonal by Löwdin's method, and our own script averages over energy, so counts and shares are approximate.", "A shell's centre is the mean energy of the middle 80% of its filled states, over all its element's atoms, and its marks are the means around their 10% and 90% points. Its count includes its share of the bonds, so a formally empty shell has one too.", "Energies are from the Fermi level, and states are counted down to −12 eV, or −17 for Ba 5p, Bi 6s, Bi 6p, Sb 5s and Sb 5p. A shell may have gaps between its marks, so its centre is a mean and needn't be a level. Weight in a distant band can pull a mark far out, and the centre too.", "Densities of states are of both spins, and are converged to about 5%, except beside narrow peaks and in dips. Those at the Fermi level are averaged over about 0.1 eV, so beside a steep edge they take in its tail.", "The rest of the states lies in shells that aren't named, such as most elements' outer s, or in no orbital, as between the atoms. Most metals' empty p shells aren't projected on, so their neighbours' counts and shares take in part of that weight.", "The empty d shell of Ba is projected on for the shares, and not for the counts.", "The d shell of Ba is wide enough to take in part of the neighbours' states, so its weight at the Fermi level can be too high.", "These states are calculated without spin–orbit coupling, which would split Au 5d, Ba 5p, Bi 6p and Sb 5p."], "values": {"filled_shells": {"Ba 5p": {"electrons_per_atom": 6.0, "centre_eV": -14.06, "lower_mark_eV": -14.2, "upper_mark_eV": -13.6}, "Au 5d": {"electrons_per_atom": 9.7, "centre_eV": -4.88, "lower_mark_eV": -5.9, "upper_mark_eV": -3.4}, "Bi 6s": {"electrons_per_atom": 1.9, "centre_eV": -11.2, "lower_mark_eV": -12.0, "upper_mark_eV": -5.7}, "Bi 6p": {"electrons_per_atom": 3.9, "centre_eV": -2.95, "lower_mark_eV": -6.0, "upper_mark_eV": -0.6}, "Sb 5s": {"electrons_per_atom": 1.8, "centre_eV": -9.47, "lower_mark_eV": -11.3, "upper_mark_eV": -3.0}, "Sb 5p": {"electrons_per_atom": 3.8, "centre_eV": -3.4, "lower_mark_eV": -6.9, "upper_mark_eV": -0.7}}, "states_at_the_fermi_level_per_eV_per_atom": 0.34, "mean_states_per_eV_per_atom_in_ranges_from_the_fermi_level": {"−1.5 to 0 eV": 0.45, "−0.3 to 0 eV": 0.29, "0 to 0.3 eV": 0.33, "0 to 1.5 eV": 0.35}, "shares_at_the_fermi_level_percent": {"Sb 5p": 31, "Bi 6p": 27, "Au 5d": 14, "Ba 5d": 13, "Sb 5s": 3, "Bi 6s": 1, "the rest": 10}, "states_at_the_fermi_level_per_eV_per_atom_of_its_element": {"Ba 5d": 0.22, "Au 5d": 0.12, "Bi 6s": 0.017, "Bi 6p": 0.46, "Sb 5s": 0.052, "Sb 5p": 0.53}}, "structure": {"cell": {"a": 5.1, "b": 4.891, "c": 10.978, "beta": 91.66}, "sites": [["Ba", "2e", 0.2295, 0.25, 0.2524], ["Au", "2e", 0.2515, 0.25, 0.6172], ["Au", "2e", 0.83, 0.25, 0.0029], ["Bi", "2e", 0.3197, 0.25, 0.8746], ["Sb", "2e", 0.7476, 0.25, 0.5031]], "relaxed_in": "r²SCAN+rVV10", "starting_structure": "a calculated one, made by putting other elements into a structure from the Materials Project or the Crystallography Open Database and relaxing it with the learned potential PET-OMat"}, "ground_state": {"method": "r²SCAN+rVV10", "program": "our DFT code", "energy_above_hull_meV_per_atom": 48, "magnetic_order": "none"}, "notes_on_the_results": {"notes": ["Within 1.5 eV of the Fermi level the density of states, per eV and atom and averaged over about 0.1 eV, is highest (0.65) at +1.40 eV. Within 1.5 eV of the Fermi level it is lowest (0.22) at +0.75 eV.", "The remaining notes are on the crystal's structure and ground state.", "The crystal lies 48 meV per atom above another structure of this formula, one from OQMD in space group P2_1/m too but with its atoms arranged differently."]}, "run_times": {"this_property": ["Our DFT code, r²SCAN+rVV10 single point with density of states, 2 runs (10 atoms, 196 k-points, 1,092-point k-mesh for the density of states): 30 to 82 s each on 16 vCPUs.", "Of these, the runs added for the analysis of the shells (methods run: r²SCAN+rVV10) used 8.0 vCPU-minutes.", "Of these, the runs added for the analysis of the Fermi level (methods run: r²SCAN+rVV10) used 22 vCPU-minutes.", "A calculation may also rest on runs that weren't added for it."]}}